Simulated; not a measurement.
{"material": "amorphous Si₅₇Al₃₄Y₉ oxide", "family": "silicate glasses and oxynitrides", "design": {"base": "Si", "second": "Y", "second_percent": 9, "third": "Al", "third_percent": 34, "fourth": null, "fourth_percent": 0, "nitrogen": 0}, "nominal_atomic_percent": {"Al": 12.21, "O": 64.09, "Si": 20.47, "Y": 3.23}, "method": "One cell of this glass, which learned potentials quenched from the melt and DFT then relaxed. One cell's values scatter about the glass's. Springs kept the hot anions from pairing. So fast a quench leaves more disorder than a real glass has, and the composition may really crystallise or unmix. VASP then calculated the cells in r²SCAN+rVV10 at one k-point, without spin. A cell counts as relaxed if no force is over 0.15 eV/Å. A learned potential proposes how the ions follow a strain or a field, and directions in which it slides are pinned. That can leave one cell's modulus a fifth too high. The moduli are Voigt's averages, an upper bound. Neighbours are counted within 1.32 times the cation's usual distance to its three nearest anions, and their means are over the cations. The mean bond length averages each kind of bond's median. The formation energy is from the elements' crystals and molecules, whose runs had their own cutoff and k-meshes, with no correction. The electrons' responses are plain r²SCAN's. The spectrum is of independent electrons on a finer mesh, with the empty bands raised by HSE06's shift. Tauc's line is fitted where α is 30,000 to 200,000 per cm, and no gap is given where it ends well below the cells' lowest transitions. The index is at 633 nm, from ε∞ in a finite field, with that spectrum's dispersion.", "check_against_measurements": {"summary": "Against measurements on dense films and bulk glasses of oxides and oxynitrides, this method's mean error, and its root-mean-square error in a change, were: density 1% low and 5% (45 cases); Young's modulus 18% low and 21% (29 cases); index 1% high and 3% (34 cases); dielectric constant κ 3% low and 37% (76 cases); Tauc gap 13% low and 23% (31 cases, and 1 with no value). Over amorphous materials of all sorts, they were 1% high and 2% for 50 bond lengths, and 1% high and 13% for 53 coordination numbers. No formation energy or thermal conductivity was compared.", "properties": {"density": {"bar": "met", "least_change_taken_as_resolved": "12%"}, "Young's modulus": {"bar": "missed, with an error in a change of 21% (23% among films), against a bar of 11% and 64% for predicting no change", "least_change_taken_as_resolved": "26%"}, "refractive index": {"bar": "missed, with an error in a change of 4.1% among films, against a bar of 3.5% and 19% for predicting no change", "least_change_taken_as_resolved": "7%"}, "dielectric constant κ": {"bar": "missed, with an error in a change of 37% (45% among films), against a bar of 15% and 90% for predicting no change", "least_change_taken_as_resolved": "57%"}, "Tauc gap": {"bar": "missed, with an error in a change of 23%, against a bar of 9% and 39% for predicting no change", "least_change_taken_as_resolved": "26%"}, "mean bond length": {"bar": "missed, with an error in a change of 2.7% among films, against a bar of 2% and 22% for predicting no change", "least_change_taken_as_resolved": "4%"}, "mean coordination number": {"bar": "missed, with an error in a change of 13% (15% among films), against a bar of 10% and 69% for predicting no change", "least_change_taken_as_resolved": "17%"}}}, "atoms_in_the_cell": {"Al": 13, "O": 66, "Si": 21, "Y": 3}, "density_g_per_cm3": 2.853, "youngs_modulus_gpa": 83.001, "mean_coordination": 4.351, "mean_bond_length_angstrom": 1.789, "formation_energy_ev_per_atom": -3.075, "static_dielectric_constant": 6.597, "refractive_index": 1.596, "tauc_gap_ev": 6.565, "bulk_modulus_gpa": 63.182, "shear_modulus_gpa": 32.396, "electronic_dielectric_constant": 2.514, "hse06_gap_between_levels_at_gamma_ev": 5.957, "failures": [], "structure_from_the_learned_potential": {"cubic_cell_side_angstrom": 10.982, "positions_angstrom": {"Al": [[2.287, 3.26, 3.418], [9.435, 8.573, 3.474], [8.785, 3.869, 9.264], [7.284, 2.54, 2.74], [6.748, 6.313, 10.437], [1.058, 9.411, 9.794], [3.57, 8.313, 9.524], [8.312, 6.738, 5.134], [9.522, 0.465, 4.318], [10.796, 5.35, 3.941], [4.207, 6.094, 5.317], [0.477, 0.562, 8.504], [6.669, 7.886, 2.303]], "O": [[8.011, 0.04, 8.766], [0.604, 6.522, 0.111], [4.674, 0.258, 3.983], [4.197, 2.105, 10.881], [3.917, 2.782, 3.838], [5.322, 5.048, 4.499], [1.958, 10.867, 9.278], [2.04, 0.356, 4.659], [0.777, 9.168, 0.479], [10.235, 10.07, 3.657], [6.445, 7.261, 8.993], [1.41, 0.951, 7.049], [1.979, 2.872, 5.513], [4.913, 7.327, 6.305], [3.316, 6.935, 4.095], [8.82, 9.705, 10.691], [6.189, 0.393, 10.554], [9.019, 1.962, 3.243], [10.126, 4.297, 2.729], [7.972, 9.111, 2.315], [8.025, 5.484, 9.411], [3.315, 6.066, 1.571], [4.343, 9.237, 8.179], [9.428, 3.752, 7.589], [7.958, 4.913, 4.877], [5.151, 8.502, 2.055], [7.666, 2.562, 9.592], [6.539, 2.262, 4.326], [6.246, 9.641, 6.388], [8.926, 7.948, 9.092], [2.505, 3.196, 1.711], [9.886, 7.935, 1.636], [3.664, 9.71, 5.796], [0.732, 2.303, 3.469], [10.285, 4.016, 10.182], [10.492, 2.174, 1.068], [10.617, 9.997, 8.841], [6.265, 1.774, 1.667], [10.624, 4.562, 5.517], [7.059, 6.729, 3.541], [8.05, 6.627, 6.84], [5.551, 5.455, 0.316], [1.203, 3.989, 7.697], [4.754, 1.584, 6.073], [1.571, 2.468, 10.374], [7.097, 4.236, 2.511], [3.706, 2.999, 7.728], [3.495, 8.997, 0.134], [1.211, 7.366, 2.523], [10.468, 1.406, 5.493], [10.787, 6.077, 7.833], [3.109, 4.439, 10.497], [8.193, 8.576, 4.889], [9.857, 6.879, 4.154], [8.805, 9.445, 7.211], [3.724, 6.627, 9.847], [4.331, 0.039, 1.401], [6.513, 3.455, 6.987], [3.139, 5.144, 6.331], [1.633, 5.036, 3.524], [5.626, 1.372, 8.371], [1.89, 8.137, 8.966], [8.1, 0.231, 5.322], [10.428, 1.598, 9.374], [7.462, 7.417, 0.68], [3.006, 9.535, 2.962]], "Si": [[7.92, 6.893, 8.384], [2.551, 3.762, 6.791], [3.981, 5.677, 0.147], [2.864, 2.974, 0.212], [10.725, 4.675, 7.12], [7.829, 9.75, 5.997], [1.113, 1.43, 5.457], [5.274, 2.554, 7.292], [3.965, 9.472, 1.598], [2.448, 6.377, 2.906], [6.998, 1.119, 9.362], [8.967, 9.625, 8.898], [4.858, 8.855, 6.633], [3.317, 10.399, 4.292], [0.483, 7.737, 1.114], [10.934, 2.584, 10.534], [6.73, 5.118, 3.782], [4.978, 1.782, 4.441], [8.602, 8.642, 0.841], [10.419, 2.739, 2.576], [5.243, 1.106, 0.671]], "Y": [[1.412, 5.965, 9.279], [8.29, 2.983, 5.828], [3.478, 0.312, 7.829]]}}, "structure_relaxed_by_dft": {"cubic_cell_side_angstrom": 10.962, "positions_angstrom": {"Al": [[2.29, 3.258, 3.417], [9.434, 8.551, 3.47], [8.75, 3.854, 9.257], [7.279, 2.526, 2.73], [6.736, 6.303, 10.424], [1.07, 9.403, 9.767], [3.584, 8.304, 9.508], [8.301, 6.721, 5.123], [9.503, 0.463, 4.304], [10.782, 5.336, 3.934], [4.202, 6.084, 5.324], [0.475, 0.577, 8.473], [6.657, 7.886, 2.312]], "O": [[7.984, 0.03, 8.747], [0.616, 6.498, 0.116], [4.679, 0.238, 3.979], [4.191, 2.127, 10.866], [3.921, 2.762, 3.793], [5.305, 5.029, 4.5], [1.958, 10.861, 9.246], [2.039, 0.36, 4.649], [0.775, 9.151, 0.469], [10.236, 10.048, 3.665], [6.442, 7.275, 8.988], [1.398, 0.979, 7.019], [1.995, 2.883, 5.482], [4.916, 7.309, 6.31], [3.318, 6.933, 4.103], [8.807, 9.692, 10.67], [6.146, 0.366, 10.529], [9.009, 1.949, 3.226], [10.127, 4.286, 2.711], [7.964, 9.109, 2.321], [8.001, 5.474, 9.392], [3.321, 6.059, 1.579], [4.34, 9.234, 8.169], [9.399, 3.748, 7.583], [7.948, 4.899, 4.864], [5.146, 8.518, 2.063], [7.63, 2.549, 9.601], [6.538, 2.252, 4.318], [6.239, 9.628, 6.376], [8.933, 7.93, 9.072], [2.449, 3.187, 1.702], [9.871, 7.919, 1.634], [3.657, 9.69, 5.791], [0.733, 2.287, 3.49], [10.244, 4.007, 10.183], [10.489, 2.146, 1.067], [10.607, 9.989, 8.825], [6.266, 1.745, 1.662], [10.606, 4.544, 5.505], [7.038, 6.717, 3.538], [8.035, 6.61, 6.826], [5.551, 5.425, 0.322], [1.186, 3.955, 7.682], [4.736, 1.599, 6.054], [1.56, 2.462, 10.329], [7.084, 4.221, 2.501], [3.694, 2.993, 7.721], [3.483, 8.98, 0.137], [1.215, 7.356, 2.523], [10.429, 1.421, 5.484], [10.777, 6.064, 7.822], [3.09, 4.441, 10.481], [8.181, 8.556, 4.874], [9.847, 6.861, 4.145], [8.802, 9.43, 7.19], [3.744, 6.621, 9.836], [4.276, 0.063, 1.398], [6.514, 3.449, 6.984], [3.125, 5.149, 6.34], [1.639, 5.028, 3.531], [5.611, 1.357, 8.345], [1.904, 8.121, 8.953], [8.082, 0.234, 5.305], [10.386, 1.601, 9.34], [7.438, 7.41, 0.689], [2.978, 9.516, 2.958]], "Si": [[7.912, 6.884, 8.37], [2.541, 3.756, 6.783], [3.982, 5.664, 0.154], [2.841, 2.972, 0.206], [10.699, 4.66, 7.109], [7.819, 9.731, 5.981], [1.101, 1.452, 5.418], [5.263, 2.558, 7.282], [3.943, 9.468, 1.601], [2.451, 6.37, 2.912], [6.969, 1.103, 9.349], [8.962, 9.611, 8.879], [4.855, 8.84, 6.63], [3.308, 10.375, 4.288], [0.486, 7.72, 1.111], [10.905, 2.573, 10.508], [6.714, 5.102, 3.775], [4.976, 1.77, 4.423], [8.585, 8.632, 0.843], [10.409, 2.724, 2.569], [5.22, 1.106, 0.669]], "Y": [[1.426, 5.955, 9.258], [8.287, 2.96, 5.818], [3.463, 0.318, 7.785]]}}, "run_times": ["melt and quench on the learned potential PET-MAD-S 1.6 (with VASP's single points, to correct its pressure), 6 runs (103 atoms): 3,247 to 7,790 s each on 4 vCPUs (AMD EPYC, Intel Xeon).", "r²SCAN+rVV10 relaxation in VASP, 6 runs (103 atoms): 328 to 779 s each on 16 vCPUs (AMD EPYC, Intel Xeon).", "r²SCAN response to a field in VASP, 4 runs (103 atoms): 1,106 to 2,742 s each on 16 vCPUs (AMD EPYC).", "r²SCAN+rVV10 force constants in VASP, 4 runs (103 atoms): 347 to 808 s each on 16 vCPUs (AMD EPYC, Intel Xeon).", "r²SCAN+rVV10 elastic constants in VASP, 6 runs (103 atoms): 733 to 2,165 s each on 16 vCPUs (AMD EPYC, Intel Xeon).", "HSE06 levels in VASP, 4 runs (103 atoms): 85 to 209 s each on 16 vCPUs (AMD EPYC, Intel Xeon).", "r²SCAN optical spectrum in VASP, 4 runs (103 atoms): 322 to 644 s each on 16 vCPUs (AMD EPYC, Intel Xeon)."]}